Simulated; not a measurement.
{"formula": "Rb2CdSiS4", "space_group": "Fddd", "property": "orbital make-up of the electronic states", "method": {"name": "r²SCAN+rVV10, with Löwdin's projections of the states", "program": "our DFT code", "known_error": "In our tests on 61 crystals, our DFT code and VASP agreed within 0.05 eV on a centre and 1 point on a share nine times in ten, but another choice of orbitals often changes a share by 10 to 60% of itself, and typically moves a centre by 0.1 eV, or by 0.3 for an early metal's d and 0.7 for a metal's p."}, "notes": ["Our DFT code projects the states on free atoms' orbitals, made orthogonal by Löwdin's method, and our own script averages over energy, so counts and shares are approximate.", "A shell's centre is the mean energy of the middle 80% of its filled states, over all its element's atoms, and its marks are the means around their 10% and 90% points. Its count includes its share of the bonds, so a formally empty shell has one too.", "In our tests against measurement (in arXiv:1505.05245 and arXiv:2007.11150), r²SCAN put the d states of Zn and Cd 1.6 to 3.2 eV too high.", "Energies are from the valence-band top, and states are counted down to −17 eV. A shell may have gaps between its marks, so its centre is a mean and needn't be a level. Weight in a distant band can pull a mark far out, and the centre too.", "The shares of the highest filled and the lowest empty state are means over any states that are degenerate with them. Those within 0.3 eV can differ, since a flatter band nearby can outweigh that state.", "These states are calculated without spin–orbit coupling, which would split Rb 4p.", "The remaining notes are on the crystal's structure and ground state.", "The gap in r²SCAN+rVV10 is typically 20 to 30% too narrow, by our tests."], "caution": "Some of these results are doubtful; see the notes after them.", "structure": {"origin_choice": 2, "cell": {"a": 6.073, "b": 13.041, "c": 23.618}, "sites": [["Rb", "16g", 0.125, 0.125, 0.3038], ["Cd", "8a", 0.125, 0.125, 0.125], ["Si", "8b", 0.125, 0.125, 0.625], ["S", "32h", 0.0787, 0.2786, 0.8233]], "relaxed_in": "r²SCAN+rVV10", "starting_structure": "a calculated one from the Alexandria database"}, "values": {"filled_shells": {"Rb 4p": {"electrons_per_atom": 6.0, "centre_eV": -10.72, "lower_mark_eV": -10.9, "upper_mark_eV": -10.6}, "Cd 4d": {"electrons_per_atom": 10.0, "centre_eV": -7.86, "lower_mark_eV": -8.0, "upper_mark_eV": -7.4}, "Si 3p": {"electrons_per_atom": 2.2, "centre_eV": null, "lower_mark_eV": null, "upper_mark_eV": -3.1}, "S 3p": {"electrons_per_atom": 4.9, "centre_eV": -1.92, "lower_mark_eV": -4.6, "upper_mark_eV": -0.4}}, "shares_within_0.3_eV_of_the_valence_band_top_percent": {"S 3p": 95, "Cd 4d": 2, "the rest": 2}, "shares_within_0.3_eV_of_the_conduction_band_bottom_percent": {"S 3p": 10, "the rest": 89}, "shares_of_the_highest_filled_state_percent": {"S 3p": 95, "Cd 4d": 3, "Si 3p": 1, "the rest": 2}, "shares_of_the_lowest_empty_state_percent": {"S 3p": 7, "the rest": 93}}, "ground_state": {"method": "r²SCAN+rVV10", "program": "our DFT code", "energy_above_hull_meV_per_atom": 81, "magnetic_order": "none"}, "notes_on_the_results": {"notes": ["Part of Si 3p lies far down, among the s bands, which pull its lower mark down to −12.3 eV, and can pull its centre too, which comes out at −6.73 eV, so neither is given as a value.", "The highest energy at which Rb 4p holds most of the states is −10.55 eV, and the next band begins 2.50 eV above that.", "The rest of the states lies in shells that aren't named, such as most elements' outer s, or in no orbital, as between the atoms. At the conduction-band bottom it is so large that the named shells are a poor description. Most metals' empty p shells aren't projected on, so their neighbours' counts and shares take in part of that weight."]}, "run_times": {"this_property": ["Our DFT code, r²SCAN+rVV10 single point with density of states (16 atoms, 5×5×5 k-mesh, 11×11×11 k-mesh for the density of states): 76 s on 16 vCPUs (Intel Xeon)."]}}